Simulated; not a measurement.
{"formula": "Ba2Pd5Ge4", "space_group": "Cmce", "property": "surface energy and work function", "of": {"face": "(0 2 1)", "terminations": ["4 Ge, with Ba at 0.27 Å beneath it as cut", "Pd, with 4 Ge at 0.86 Å beneath it as cut"]}, "method": {"name": "r²SCAN on a slab", "program": "dft", "known_error": "In our r²SCAN tests, work functions were 0.2 eV too low on average and up to 0.7 (37 faces of 16 crystals), and five elements' mean surface energies within 21% of measurement; compounds' are untested."}, "notes": ["The surface stress is rough: in our test on one face of a metal, it went from 0.8 to 1.9 N/m with the mesh and the thickness.", "The cut breaks 11.7 Ba–Ge (3.39 to 3.81 Å), 9.8 Pd–Ge (2.55 to 2.60 Å), 7.8 Ba–Pd (3.41 to 3.76 Å), 5.9 Pd–Pd (3.02 to 3.16 Å) and 2.9 Ba–Ba (4.09 to 4.24 Å) bonds per nm², for the two new faces together.", "The slab's two sides differ, so its energy and stress are their means, and any pair of numbers is in the order of the terminations.", "The slab is bare and stoichiometric. A learned potential (PET-OMat) chose its cut and starting positions, from which r²SCAN relaxed it, with its middle held. A reconstruction may have been missed, and no other thickness was tried."], "caution": "The crystal's structure or ground state is in some doubt; see the notes after the results.", "values": {"mean_surface_energy_J_per_m2": 0.87, "work_function_eV": [3.76, 3.8], "mean_tensile_surface_stress_averaged_over_directions_N_per_m": 1.4, "outer_atoms_move_out_from_slab_middle_A": [{"Ge": -0.02}, {"Pd": -0.59}]}, "structure": {"cell": {"a": 11.092, "b": 14.227, "c": 5.894}, "sites": [["Ba", "8f", 0, 0.1431, 0.4642], ["Pd", "4a", 0, 0, 0], ["Pd", "8e", 0.25, 0.0241, 0.25], ["Pd", "8e", 0.25, 0.2269, 0.25], ["Ge", "16g", 0.1695, 0.1238, 0.9403]], "relaxed_in": "r²SCAN", "starting_structure": "a measured one from the Crystallography Open Database", "slab": {"atoms": 66, "thickness_A": 13.6, "surface_cell": {"a": 10.77, "b": 10.77, "gamma": 118.0}}}, "ground_state": {"method": "r²SCAN", "program": "dft", "energy_above_hull_meV_per_atom": 0, "magnetic_order": "none"}, "notes_on_the_results": {"notes": ["The remaining notes are on the crystal's structure and ground state.", "Learned potentials relaxed some other structures of this formula and put them higher, and DFT didn't calculate them, so one may still be lower."]}, "run_times": {"this_property": ["The learned potential PET-OMat, first guess at the structure, which DFT may not use (22 atoms): 9 s on 4 vCPUs (AMD EPYC).", "The learned potential PET-OMat, screening and relaxations of candidate slabs, 4 runs (at most 112 atoms): from 49 s (1 face) to 5.4 min (12 faces) on 16 vCPUs (AMD EPYC), summing to 9.2 min.", "r²SCAN relaxation in a fixed cell, 3 runs (cell with vacuum, 5 steps): from 97 s (44 atoms, 28 k-points) to 2.4 min (66 atoms, 16 k-points) on 16 vCPUs, summing to 6.0 min.", "r²SCAN single point, 5 runs: from 63 s (22 atoms, 500 k-points) to 3.2 min (44 atoms, 60 k-points, cell with vacuum) on 16 vCPUs (Intel Xeon), summing to 11 min.", "r²SCAN single point (22 atoms, 540 k-points): 3.5 min on 4 vCPUs (AMD EPYC 9R45).", "Together these used 7.3 vCPU-hours.", "These runs were for 3 cuts of its faces together."]}}